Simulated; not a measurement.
{"formula": "Rb3MnO4", "space_group": "C2", "property": "relaxed structure and formation energy", "method": {"name": "r²SCAN+U (U = 1.7 eV on Mn)", "program": "dft", "known_error": "On oxides and halides with a U in our tests, it missed measured formation enthalpies by 0.03 eV per atom and volumes by 1% on average. Its competing phases and elements may have used any of our builds. Put on one zero, their energies agreed within 0.13 meV per atom in nine of ten, but about one magnetic run in fifty ended in another state."}, "notes": ["A learned potential took the relaxation's first steps, and DFT finished it. No distortion of lower symmetry was looked for, except any that an order of spins or orbitals brings, so the crystal may be unstable against one.", "The hull is built from a list of measured and predicted phases of these elements, in the same method. Most of those were relaxed by a learned potential and then loosely by DFT, which in a few left the potential's cell as it was.", "The energies of the metals with a U, and of O₂, F₂ and Cl₂, each have a shift that is fitted to measured formation enthalpies.", "A label such as Rb1 counts that element's sites, in the structure's order.", "The formation energy is relative to bcc Rb, Mn's fitted energy and O₂'s fitted energy.", "In our tests on oxides, the gap in r²SCAN with a U missed measured ones by 0.5 eV on average, and was about as often too wide as too narrow.", "r²SCAN+U can choose the wrong magnetic order, or give one to a crystal that really has none."], "caution": "Some of these results are doubtful; see the notes after them.", "structure": {"cell": {"a": 10.217, "b": 6.441, "c": 6.243, "beta": 125.93}, "sites": [["Rb", "2a", 0, 0, 0], ["Rb", "4c", 0.2407, 0.5032, 0.2496], ["Mn", "2b", 0, 0.4558, 0.5], ["O", "4c", 0.0319, 0.3008, 0.7462], ["O", "4c", 0.1657, 0.6032, 0.6125]], "relaxed_in": "r²SCAN+U (U = 1.7 eV on Mn)", "before_relaxation": {"source": "a calculated one from the Open Quantum Materials Database", "space_group": "C2", "cell": {"a": 10.097, "b": 6.436, "c": 6.344, "beta": 127.13}, "sites": [["Rb", "2a", 0, 0, 0], ["Rb", "4c", 0.2429, 0.5028, 0.2513], ["Mn", "2b", 0, 0.4577, 0.5], ["O", "4c", 0.051, 0.3001, 0.7592], ["O", "4c", 0.1662, 0.6092, 0.5879]]}}, "values": {"formation_energy_eV_per_atom": -1.736, "energy_above_hull_meV_per_atom": 56, "band_gap_eV": 2.34, "gap_is_direct": false, "least_direct_gap_eV": 2.4, "density_g_per_cm3": 3.75, "volume_Å3_per_atom": 20.79, "magnetic_order": "ferromagnetic", "kind_of_order_is_decided_in_this_method": false, "net_moment_μB_per_formula_unit": 2.0, "dimensions_of_bonding": 3, "is_polar": true, "nearest_neighbours_Å": {"Mn–O": 1.69, "Rb–O": 2.64}, "neighbours": {"Rb1": "4 O (2 at 2.64 and 2 at 2.87 Å) [RbO₄, all to one side, with angles of 80, 86 and 153°]", "Rb2": "6 O at 2.71 to 3.36 Å [1 more O at 3.64 Å]", "Mn": "4 O (2 at 1.69 and 2 at 1.70 Å) [MnO₄ tetrahedron]", "O1": "1 Mn at 1.70 Å and 5 Rb at 2.64 to 3.36 Å", "O2": "1 Mn at 1.69 Å and 3 Rb (1 at 2.71, 1 at 2.86 and 1 at 2.87 Å)"}, "shortest_distances_of_other_pairs_Å": {"Rb–Mn": 3.62, "Rb–Rb": 3.77}, "lowest_mixture_of_other_formulas": [{"formula": "Rb11Mn4O16", "space_group": "I-42m", "share_of_atoms": 0.775, "formation_energy_eV_per_atom": -1.764, "structure_is_by_analogy": true}, {"formula": "Rb4MnO4", "space_group": "P2_1/c", "share_of_atoms": 0.225, "formation_energy_eV_per_atom": -1.631, "structure_is_by_analogy": true}], "energy_above_that_mixture_meV_per_atom": -2}, "notes_on_the_results": {"notes": ["Another state ties with parallel spins, which are shown by convention.", "The lowest orders that were compared lie within 1 meV per magnetic atom of each other, so in this method the crystal would order only below about 10 K, if at all, unless other pairs of spins couple more strongly.", "The crystal lies 56 meV per atom above another structure of this formula, one built by analogy with a form of Rb₃CrO₄, in space group Pnma. That structure has a formation energy of −1.792 eV per atom and 19.2 Å³ per atom, and is listed with 32 atoms in its primitive cell. On its own mesh of k-points, that structure's gap is 2.4 eV in r²SCAN+U (a full calculation may find another magnetic order, and a gap that differs by about 1 eV).", "The relaxed crystal is itself among the listed phases, one from OQMD.", "The magnetic order is undecided, since the lowest states are too close to rank with confidence.", "The gap depends on the order: in r²SCAN+U and on the same k-points, another state, with opposed spins and no net moment, has a gap that is 0.12 eV wider.", "Occupations of the d shells' natural orbitals, out of 1 for each spin, with U = 1.7 eV on Mn: Mn, majority 0.99 × 2, 0.49, 0.48 × 2 and minority 0.39 × 3, 0.26 × 2.", "The electrons with a U may settle in several states, and this is the lowest that a search found in this cell.", "The band gap is indirect, from the zone-boundary point k = (0, 0, 0.5) to the zone-boundary point k = (1, 0, −0.5). Both edges of the gap belong to the majority spin. The least direct gap within one spin lies at the zone-boundary point k = (1, 0, −0.5). Here k is in the reciprocal axes of the conventional cell."]}, "run_times": {"relaxation_and_ground_state": ["The learned potential PET-OMat, first guess at the structure, which DFT may not use (8 atoms): 9 s on 4 vCPUs (Intel Xeon).", "r²SCAN+U single point, 15 runs: from 10 s (8 atoms, 45 k-points, light settings) to 79 s (8 atoms, 6×6×6 k-mesh, spin-polarised) on 4 vCPUs (Intel Xeon), summing to 5.8 min.", "r²SCAN+U single point (16 atoms, 108 k-points, spin-polarised): 11 s on 16 vCPUs (AMD EPYC).", "r²SCAN+U search for the lowest filling of the orbitals, 2 runs (8 atoms, 16 k-points, spin-polarised, light settings): 11 s each on 4 vCPUs (Intel Xeon).", "r²SCAN+U relaxation (8 atoms, 60 k-points, spin-polarised, 7 steps): 17 s on 16 vCPUs (AMD EPYC).", "r²SCAN+U single point with band energies, 3 runs (8 atoms, 6×6×6 k-mesh, spin-polarised): from 14 s (bands at 59 k-points) to 22 s (bands at 44 k-points) on 16 vCPUs, summing to 52 s.", "Together these used 47 vCPU-minutes."]}}